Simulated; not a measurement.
{"formula": "La2PbAt2", "space_group": "P-3m1", "property": "spin–orbit splittings at the band edges", "method": {"name": "r²SCAN with spin–orbit coupling", "program": "dft", "known_error": "In our tests on 11 semiconductors with no atom heavier than tellurium, r²SCAN's split-off energies were typically 5% under the measured ones (in Carrier and Wei, arXiv:cond-mat/0403409), while its gaps are usually too narrow, and its spin splittings have had only one test against measurement (Sakano et al., arXiv:1205.3005)."}, "notes": ["The bands, and so the gap, were made self-consistent with spin–orbit coupling, with no atom moved.", "The remaining notes are on the crystal's structure and ground state.", "Nearly all the compounds of At from which the hull is built are copies of like elements' compounds, so a missing competing phase is likelier than usual.", "Spin–orbit coupling, left out unless a result names it, is strong in At. In our r²SCAN tests it raised four astatides' formation energies by 0.2 eV per At atom, lowered KAtF₄'s by as much, and narrowed the astatides' gaps by up to 0.9 eV.", "Without spin–orbit coupling, the gap in r²SCAN+rVV10 of a compound of Pb, Bi or Po can be far wider than the real one, as it is in PbTe and Bi₂Te₃.", "With spin–orbit coupling a gap in r²SCAN+rVV10 is usually too narrow, so it needn't be nearer the real one than the gap without."], "structure": {"cell": {"a": 4.664, "c": 11.174}, "sites": [["La", "2d", "1/3", "2/3", 0.1609], ["Pb", "1a", 0, 0, 0], ["At", "2d", "1/3", "2/3", 0.6525]], "relaxed_in": "r²SCAN+rVV10", "starting_structure": "a guess, made by putting other elements into another crystal's structure, with its cell estimated from like compounds, by learned potentials and a fit to DFT's volumes"}, "values": {"r²SCAN_gap_without_the_coupling_eV": 0.43, "r²SCAN_gap_with_the_coupling_eV": 0.0}, "ground_state": {"method": "r²SCAN+rVV10", "program": "dft", "energy_above_hull_meV_per_atom": 0, "magnetic_order": "none"}, "notes_on_the_results": {"notes": ["With the coupling any gap is under 0.05 eV in this functional, so there are no band edges to tell of.", "The remaining notes are on the crystal's structure and ground state.", "Spin–orbit coupling takes the ground state's density of states at the Fermi level from 0.00 to 0.03 per eV per atom."]}, "run_times": {"this_property": ["r²SCAN single point, 2 runs (5 atoms): 5 s (50 k-points) and 12 s (243 k-points) on 4 vCPUs (Intel Xeon).", "r²SCAN single point with band energies, 2 runs (5 atoms, 144 k-points): 16 s (bands at 8 k-points) and 33 s (bands at 70 k-points) on 4 vCPUs (Intel Xeon).", "r²SCAN+SOC single point with band energies (5 atoms, 72 k-points, with a search for the band edges over many further k-points): 42 s on 16 vCPUs (AMD EPYC).", "Together these used 16 vCPU-minutes."]}}